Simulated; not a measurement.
{"formula": "Rb3GaS3", "space_group": "C2/m", "property": "band gap", "method": {"name": "HSE06, without phonons or spin–orbit coupling, but for the values that name the coupling", "program": "dft", "known_error": "In our tests on 150 semiconductors to which it gave 1 to 4 eV, HSE06 missed the measured gap by 0.3 eV on average, and was up to about 1 eV too narrow in ionic ones."}, "notes": ["Coordinates of k are in the reciprocal axes of the conventional cell."], "values": {"band_gap_eV": 3.7, "gap_type": "indirect", "valence_top_at": "zone-boundary point k = (0, 1, 0)", "conduction_bottom_at": "Γ", "least_direct_gap_eV": 3.73, "least_direct_gap_at": "Γ", "band_gap_with_spin_orbit_eV": 3.7}, "structure": {"cell": {"a": 8.773, "b": 13.055, "c": 7.757, "beta": 103.11}, "sites": [["Rb", "4g", 0, 0.1774, 0], ["Rb", "4h", 0, 0.2527, 0.5], ["Rb", "4i", 0.3879, 0, 0.1501], ["Ga", "4i", 0.1657, 0, 0.6503], ["S", "4i", 0.1008, 0, 0.3386], ["S", "8j", 0.2105, 0.3582, 0.2264]], "relaxed_in": "r²SCAN+rVV10", "starting_structure": "a calculated one, made by putting other elements into a structure from the Materials Project or the Crystallography Open Database and relaxing it with the learned potential PET-OMat"}, "ground_state": {"method": "r²SCAN+rVV10", "program": "dft", "energy_above_hull_meV_per_atom": 0, "band_gap_eV": 3.05, "magnetic_order": "none"}, "notes_on_the_results": {"notes": ["Spin–orbit coupling doesn't change the gap in r²SCAN on this structure, and so is taken not to change HSE06's."]}, "run_times": {"this_property": ["HSE06 single point with band energies (14 atoms, 18 k-points, bands at 5 k-points): 16 s on 16 vCPUs (AMD EPYC).", "r²SCAN single point (14 atoms, 3×3×3 k-mesh): 8 s on 4 vCPUs (Intel Xeon).", "r²SCAN single point (14 atoms, 96 k-points): 13 s on 16 vCPUs (Intel Xeon).", "r²SCAN single point with band energies (14 atoms, 3×3×3 k-mesh, bands at 44 k-points): 7 s on 16 vCPUs (AMD EPYC).", "r²SCAN single point with band energies (14 atoms, 3×3×3 k-mesh, bands at 10 k-points): 11 s on 4 vCPUs (AMD EPYC).", "r²SCAN+SOC single point with band energies (14 atoms, 3×3×3 k-mesh, with a search for the band edges over many further k-points): 12 s on 16 vCPUs (AMD EPYC).", "Together these used 14 vCPU-minutes.", "Of these, the runs added for a study of the band edges with spin–orbit coupling (methods run: r²SCAN, r²SCAN+SOC) used 9.8 vCPU-minutes.", "A calculation may also rest on runs that weren't added for it."]}}